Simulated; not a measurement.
{"formula": "TiTaO4", "space_group": "Cmmm", "property": "a calculation that gave no result", "of": {"calculation": "magnetocrystalline anisotropy", "settings": {"functional": "r2SCAN", "self-consistent": false}}, "method": {"name": "magnetocrystalline anisotropy, for the crystal as relaxed in r²SCAN+U (U = 1.4 eV on Ti)", "program": "dft"}, "notes": ["The remaining notes are on the crystal's structure and ground state.", "r²SCAN+U can choose the wrong magnetic order, or give one to a crystal that really has none.", "A U can give moments to a compound with one d electron that really has none, as it does the metal SrVO₃, and VO₂, whose ions really pair."], "caution": "The crystal's structure or ground state is in some doubt; see the notes after the results.", "structure": {"cell": {"a": 6.553, "b": 6.788, "c": 3.091}, "sites": [["Ti", "2a", 0, 0, 0], ["Ta", "2c", 0.5, 0, 0.5], ["O", "4h", 0.1991, 0, 0.5], ["O", "4i", 0, 0.3118, 0]], "relaxed_in": "r²SCAN+U (U = 1.4 eV on Ti)", "starting_structure": "a calculated one from the Alexandria database"}, "ground_state": {"method": "r²SCAN+U", "program": "dft", "energy_above_hull_meV_per_atom": 45, "magnetic_order": "antiferromagnetic"}, "notes_on_the_results": {"notes": ["The anisotropy is not settled, since r²SCAN loses the gap that the crystal has in its ground state; and since the spins' response to spin–orbit coupling could not be solved in second variation. The finest k-mesh has 256 points, with a smearing of 0.1 eV.", "The remaining notes are on the crystal's structure and ground state.", "The crystal lies 45 meV per atom above another structure of this formula, one from the Materials Project in space group I4_1md."]}, "run_times": {"this_calculation": ["r²SCAN single point with force-theorem magnetic anisotropy, stopped by an error (12 atoms, 108 k-points, spin-polarised): 19 s on 16 vCPUs (AMD EPYC).", "r²SCAN single point, 4 runs (12 atoms, spin-polarised): from 31 s (108 k-points) to 54 s (256 k-points) on 4 vCPUs (AMD EPYC), summing to 3.0 min.", "pymatgen, Ewald sums of magnetic dipoles: 1 s on 4 vCPUs (AMD EPYC).", "Together these used 17 vCPU-minutes."]}}